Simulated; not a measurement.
{"formula": "CuCd2V2O8", "space_group": "P-1", "property": "effective masses", "method": {"name": "r²SCAN without spin–orbit coupling or phonons, as the bare bands' conductivity masses, averaged over each edge's carriers at 300 K", "program": "The DFT code and BoltzTraP2 26.3.1"}, "notes": ["A carrier's mass is the harmonic mean over directions.", "The distance to the next band is the least at one k-point, among the states within 0.1 eV of the edge.", "The moments are held in their order, which a real crystal may have lost at 300 K. Another order, even of nearly the same energy, can halve or double a heavy mass.", "Values are capped at 50 mₑ. A heavier mass is only rough, and the interpolation's noise can make it far too light.", "The remaining notes are on the crystal's structure and ground state.", "r²SCAN can choose the wrong magnetic order, or give one to a crystal that really has none."], "caution": "Some of these results are doubtful; see the notes after them.", "structure": {"cell": {"a": 5.331, "b": 5.352, "c": 6.692, "alpha": 70.63, "beta": 78.86, "gamma": 71.22}, "sites": [["Cu", "1a", 0, 0, 0], ["Cd", "2i", 0.235, 0.5244, 0.6661], ["V", "2i", 0.3857, 0.1459, 0.2225], ["O", "2i", 0.1929, 0.3656, 0.3598], ["O", "2i", 0.2237, 0.2153, 0.9993], ["O", "2i", 0.2984, 0.8008, 0.8407], ["O", "2i", 0.3924, 0.8178, 0.3733]], "relaxed_in": "r²SCAN", "starting_structure": "a calculated one from the Open Quantum Materials Database"}, "values": {"electron_mass_mₑ": 10, "electron_masses_by_direction_mₑ": {"at 6° from a": 4.2, "at 14° from [1−1−1]": 29, "at 23° from the normal to the ac plane": "over 50"}, "electron_density_of_states_mass_mₑ": 14, "effective_density_of_conduction_states_at_300_K_per_cm3": 1.3e+21, "distance_to_the_next_conduction_band_of_its_spin_eV": 0.98, "hole_mass_mₑ": 12, "hole_masses_by_direction_mₑ": {"at 8° from [110]": 7.1, "at 18° from [10−1]": 13, "at 21° from [1−10]": 38}, "hole_density_of_states_mass_mₑ": 11, "effective_density_of_valence_states_at_300_K_per_cm3": 8.8e+20, "distance_to_the_next_valence_band_of_its_spin_eV": 0.47}, "ground_state": {"method": "r²SCAN", "program": "dft", "energy_above_hull_meV_per_atom": 18, "magnetic_order": "antiferromagnetic"}, "notes_on_the_results": {"notes": ["Electrons: 4.19 mₑ at 6° from a, 28.7 at 14° from [1−1−1] and 52 at 23° from the normal to the ac plane, with a harmonic mean of 10.2. Their density-of-states mass, with all bands and valleys, is 13.6 mₑ. At the edge's own wavevector, the next band of its spin lies 1.28 eV higher. Among the states within 0.1 eV of the edge, that vertical distance falls to about 0.98 eV.", "The gap of these bands, 1.55 eV, is well under HSE06's, 3.59, but HSE06 can overstate the gaps of such compounds, so either may be the nearer.", "The magnetic cell is twice as large as the crystal's primitive cell. That folds the bands, so the next band can be the same one, brought from another wavevector.", "The remaining notes are on the crystal's structure and ground state.", "Without a U, the gap in r²SCAN of a compound with moments on an open d shell can be several times too narrow."], "on_the_method": {"known_error": "We have no test on magnets or on bands as narrow as its electrons' and holes', whose masses depend strongly on the functional, and whose real carriers often hop as small polarons."}}, "run_times": {"this_property": ["r²SCAN single point with band energies, 5 runs (26 atoms, 120 k-points, spin-polarised): from 27 s (bands at 1 k-point) to 2.6 min (bands at 320 k-points) on 16 vCPUs, summing to 7.2 min.", "BoltzTraP2, band interpolation and Boltzmann transport (26 atoms, 4 bands, 340 irreducible k-points): 2 s on 4 vCPUs (AMD EPYC).", "Together these used 1.9 vCPU-hours."]}}